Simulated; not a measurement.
{"formula": "GeOSe", "space_group": "P-4", "property": "spin–orbit splittings at the band edges", "method": {"name": "r²SCAN with spin–orbit coupling", "program": "dft", "known_error": "In our tests on 11 semiconductors with no atom heavier than tellurium, r²SCAN's split-off energies were typically 5% under the measured ones (in Carrier and Wei, arXiv:cond-mat/0403409), while its gaps are usually too narrow, and its spin splittings have had only one test against measurement (Sakano et al., arXiv:1205.3005)."}, "notes": ["The bands, and so the gap, were made self-consistent with spin–orbit coupling, with no atom moved.", "The remaining notes are on the crystal's structure and ground state.", "The gap in r²SCAN is typically 20 to 30% too narrow, by our tests."], "values": {"r²SCAN_gap_without_the_coupling_eV": 2.09, "r²SCAN_gap_with_the_coupling_eV": 2.03, "valence_top_at": "Γ", "conduction_bottom_at": "Γ", "valence_spin_splitting_meV": 0, "valence_spin_splitting_coefficient_α_eV_Å": 0.08, "conduction_spin_splitting_meV": 0, "conduction_spin_splitting_coefficient_α_eV_Å": "under 0.05"}, "structure": {"cell": {"a": 5.32, "c": 8.957}, "sites": [["Ge", "1a", 0, 0, 0], ["Ge", "1d", 0.5, 0.5, 0.5], ["Ge", "2g", 0, 0.5, 0.2059], ["O", "4h", 0.1343, 0.2569, 0.0956], ["Se", "4h", 0.2343, 0.2629, 0.6542]], "relaxed_in": "r²SCAN", "starting_structure": "a calculated one from the Open Quantum Materials Database"}, "ground_state": {"method": "r²SCAN", "program": "dft", "energy_above_hull_meV_per_atom": 120, "magnetic_order": "none"}, "notes_on_the_results": {"notes": ["Without the coupling, neither edge is a threefold level that lies clear of the other bands, so no split-off energy is given.", "Spins at the valence edge: the band's two branches lie within 1 meV of each other. Near Γ they part by 2αk, with a linear coefficient α of 0.08 eV Å across [0 0 1] and next to nothing along it. The two branches carry next to no spin.", "Spins at the conduction edge: the band's two branches lie within 1 meV of each other. Near Γ they have no splitting that is linear in k, or one with a coefficient under 0.05 eV Å. The fit gives about 0.028, which is too small to be resolved here.", "The remaining notes are on the crystal's structure and ground state.", "Another structure of this formula, one from Alexandria in space group P2_1/c, whose strongest bonds, judged by their lengths, form layers, lies 46 meV per atom below the crystal."]}, "run_times": {"this_property": ["r²SCAN+SOC single point with band energies (12 atoms, 36 k-points, with a search for the band edges over many further k-points): 50 s on 16 vCPUs (Intel Xeon)."]}}